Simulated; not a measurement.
{"formula": "KH3PO3F", "space_group": "P2_1/c", "property": "Bader charges", "method": {"name": "r²SCAN, with Bader's analysis of the density", "program": "our DFT code", "known_error": "In our tests on over 100 crystals, our DFT code's and VASP's mean charges of an element differed by 0.01 e in the median, and by about 0.3 e at most, in perchlorates, where our DFT code's match a calculation with all the electrons."}, "notes": ["Sites are numbered by element in the order of the structure's list, and are given only where an element's atoms differ by 0.05 e or more.", "A Bader charge is not an oxidation state: in a salt it's usually smaller, and in an alloy it also counts how the atoms share the space.", "Our own script averages the atoms' charges, and gives any maximum of the density on a bond between two like atoms of a non-metal or metalloid to those atoms.", "The remaining notes are on the crystal's structure and ground state.", "The gap in r²SCAN is typically 20 to 30% too narrow, by our tests."], "structure": {"cell": {"a": 6.489, "b": 10.817, "c": 7.768, "beta": 125.33}, "sites": [["K", "4e", 0.059, 0.1833, 0.4492], ["H", "4e", 0.2781, 0.0343, 0.8741], ["H", "4e", 0.2844, 0.5586, 0.7334], ["H", "4e", 0.418, 0.7197, 0.0548], ["P", "4e", 0.3968, 0.0425, 0.2062], ["O", "4e", 0.2241, 0.0713, 0.9623], ["O", "4e", 0.337, 0.5095, 0.2177], ["O", "4e", 0.3709, 0.1526, 0.3142], ["F", "4e", 0.255, 0.7303, 0.4569]], "relaxed_in": "r²SCAN", "starting_structure": "a measured one from the Crystallography Open Database"}, "values": {"mean_charges_e": {"K": 0.9, "H": 0.27, "P": 3.67, "O": -1.52, "F": -0.81}, "charges_of_unlike_sites_e": {"H1": 0.67, "H2": -0.58, "H3": 0.72, "O1": -1.48, "O2": -1.55, "O3": -1.54}, "mean_basin_volumes_Å3": {"K": 20.1, "H": 4.2, "P": 3.8, "O": 18.3, "F": 18.6}}, "ground_state": {"method": "r²SCAN", "program": "our DFT code", "energy_above_hull_meV_per_atom": 14, "magnetic_order": "none"}, "run_times": {"this_property": ["Our DFT code, r²SCAN single point with Bader charges (36 atoms, 96 k-points): 17 s on 16 vCPUs (AMD EPYC)."]}}